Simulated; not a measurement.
{"material": "β-Al₁.₂₅Ga₀.₇₅O₃/β-Al₀.₅In₀.₂₅Ga₁.₂₅O₃ on β-Ga₂O₃(010)", "family": "junctions of β-Ga₂O₃'s alloys", "design": {"substrate": "beta-Ga2O3", "face": "010", "first": "beta-Al1.25Ga0.75O3", "second": "beta-Al0.5In0.25Ga1.25O3"}, "junction": "β-Al₁.₂₅Ga₀.₇₅O₃/β-Al₀.₅In₀.₂₅Ga₁.₂₅O₃ on β-Ga₂O₃(010)", "structure": "β-gallia", "substrate": "β-Ga₂O₃", "face": "(010)", "method": {"program": "dft", "version": "0.2.0 for most permittivities and relaxations of superlattices", "settings": "PAW at 520 eV. Each layer is relaxed in r²SCAN as a strained bulk crystal. Its band edges are those of a dielectric-dependent hybrid, which is PBE0 with its share of exact exchange set once to the inverse of the layer's electronic permittivity in r²SCAN. r²SCAN adds the shifts from a finer k-mesh and from spin–orbit coupling. The potentials at the atoms of an r²SCAN superlattice line up the two layers, whose middles are held while the interfaces relax, and the barriers are the mean of its two interfaces'."}, "check_against_measurements": {"summary": "The barrier for electrons was compared with 10 measured junctions of β-(Al,Ga)₂O₃ on β-Ga₂O₃ (Bhuiyan et al., 2020, 2021 and 2023; Wakabayashi et al., 2018), each a valence offset from photoemission plus measured gaps, with up to 52% Al, which was rounded to eighths. Its mean error was 0.07 eV in a value and 0.12 eV in a change between two junctions, but nine of the ten come from one laboratory and are uncertain by 0.15 to 0.2 eV, and four are on (100), which isn't offered here since its calculated value depends by up to 0.2 eV on where the alloy's cell is cut. The barrier for holes, on which the type of alignment rests, failed its check, and the face's effect, alloys with In or more Al, other substrates and the gaps are unchecked.", "properties": {"barrier for electrons": {"bar": "met", "least_change_taken_as_resolved": "0.2 eV"}}, "failed": {"barrier for holes": "an error in a change of 0.133 eV, against a bar of 0.06 and 0.125 for predicting no change"}}, "warnings": "An alloy is one small ordered cell, the interfaces are undoped, and the atoms don't vibrate. Whether a layer could be grown, or would relax its strain, separate or take another structure, is untested.", "definitions": "The barrier for electrons is the second layer's conduction edge less the first's, and that for holes is the first's valence edge less the second's. Of the four methods, the last is the result, and the only one that the check against measurements speaks of. The substrate only sets the lattice in the plane. Strain is positive under tension, against a lattice that in an alloy is interpolated linearly between calculated ones.", "barriers_from_the_first_layer_into_the_second_eV": {"r²SCAN": {"electrons": -0.952, "holes": 0.089}, "HSE06": {"electrons": -0.934, "holes": 0.042}, "dielectric-dependent hybrid": {"electrons": -1.044, "holes": -0.153}, "that hybrid with spin–orbit coupling": {"electrons": -1.043, "holes": -0.152}}, "calculated_alignment": "straddling (type I)", "layers": [{"material": "β-Al₁.₂₅Ga₀.₇₅O₃", "is_an_ordered_model_of_an_alloy": true, "strains_along_the_cell_vectors_in_the_plane_percent": [2.09, 2.33], "principal_strains_in_the_plane_percent": [2.06, 2.43], "strain_along_the_growth_percent": -1.56, "mean_bonds_A": {"Al–O": 1.946, "Al–O in tetrahedra": 1.797, "Ga–O in tetrahedra": 1.852}, "electronic_permittivity_r2scan": 3.28, "share_of_exact_exchange": 0.305, "orbitals_of_the_edges_r2scan": {"valence": {"O 2p": 0.98, "Al 3p": 0.006, "Ga 4p": 0.006}, "conduction": {"O 2s": 0.295, "O 2p": 0.07, "Al 3s": 0.232, "Al 3p": 0.006, "Ga 4s": 0.376, "Ga 4p": 0.022}}, "gap_eV": {"r²SCAN": 3.914, "HSE06": 5.047, "dielectric-dependent hybrid": 6.367, "that hybrid with spin–orbit coupling": 6.367}, "structure_before_relaxing_A": {"symbols": ["O", "O", "O", "O", "O", "O", "O", "O", "O", "O", "O", "O", "Al", "Al", "Al", "Al", "Al", "Ga", "Ga", "Ga"], "cell": [[5.809, 0.0, 0.0], [-2.925066, 11.899769, 0.0], [0.0, 0.0, 2.918885]], "positions": [[0.156354, 1.963462, 0.0], [2.764431, 2.05866, 0.0], [0.04208, 5.902285, 0.0], [2.841854, 5.997484, 0.0], [0.119503, 9.841109, 0.0], [2.72758, 9.936307, 0.0], [4.304387, 0.047599, 1.459442], [1.582036, 3.891225, 1.459442], [4.190113, 3.986423, 1.459442], [-1.306179, 7.913346, 1.459442], [1.301898, 8.008545, 1.459442], [-1.420453, 11.85217, 1.459442], [2.990452, 4.045922, 0.0], [-0.106518, 7.853848, 0.0], [1.356015, 1.903963, 1.459442], [1.527919, 9.995806, 1.459442], [4.354899, 1.070979, 0.0], [-1.470965, 10.82879, 0.0], [-0.008432, 4.878905, 1.459442], [2.892366, 7.020864, 1.459442]]}, "structure_after_relaxing_A": {"symbols": ["O", "O", "O", "O", "O", "O", "O", "O", "O", "O", "O", "O", "Al", "Al", "Al", "Al", "Al", "Ga", "Ga", "Ga"], "cell": [[5.809, 0.0, 0.0], [-2.925066, 11.899769, 0.0], [0.0, 0.0, 2.911936]], "positions": [[0.163925, 1.878439, 0.0], [2.797499, 2.056325, 0.0], [0.053176, 5.965688, 0.0], [2.836162, 5.921722, 0.0], [0.130848, 9.830662, 0.0], [2.664833, 9.999186, 0.0], [4.303023, 0.070143, 1.455968], [1.584389, 3.829642, 1.455968], [4.149592, 4.006646, 1.455968], [-1.25969, 7.895209, 1.455968], [1.298085, 8.052184, 1.455968], [-1.403967, 11.906521, 1.455968], [2.960225, 4.025649, 0.0], [-0.058758, 7.851049, 0.0], [1.377301, 1.873881, 1.455968], [1.480697, 10.052212, 1.455968], [4.361417, 1.082642, 0.0], [-1.487827, 10.809181, 0.0], [-0.015688, 4.853231, 1.455968], [2.904098, 7.037479, 1.455968]]}}, {"material": "β-Al₀.₅In₀.₂₅Ga₁.₂₅O₃", "is_an_ordered_model_of_an_alloy": true, "strains_along_the_cell_vectors_in_the_plane_percent": [-0.09, -0.57], "principal_strains_in_the_plane_percent": [-0.87, 0.04], "strain_along_the_growth_percent": 0.02, "mean_bonds_A": {"In–O": 2.13, "Ga–O": 1.994, "Al–O": 1.953, "Ga–O in tetrahedra": 1.843}, "electronic_permittivity_r2scan": 3.59, "share_of_exact_exchange": 0.279, "orbitals_of_the_edges_r2scan": {"valence": {"O 2p": 0.983, "Ga 3d": 0.01}, "conduction": {"O 2s": 0.295, "O 2p": 0.065, "In 5s": 0.134, "Ga 4s": 0.417, "Ga 4p": 0.007, "Al 3s": 0.076}}, "gap_eV": {"r²SCAN": 3.052, "HSE06": 4.154, "dielectric-dependent hybrid": 5.17, "that hybrid with spin–orbit coupling": 5.172}, "structure_before_relaxing_A": {"symbols": ["O", "O", "O", "O", "O", "O", "O", "O", "O", "O", "O", "O", "In", "Ga", "Al", "Al", "Ga", "Ga", "Ga", "Ga"], "cell": [[5.809, 0.0, 0.0], [-2.925066, 11.899769, 0.0], [0.0, 0.0, 3.061664]], "positions": [[0.156354, 1.963462, 0.0], [2.764431, 2.05866, 0.0], [0.04208, 5.902285, 0.0], [2.841854, 5.997484, 0.0], [0.119503, 9.841109, 0.0], [2.72758, 9.936307, 0.0], [4.304387, 0.047599, 1.530832], [1.582036, 3.891225, 1.530832], [4.190113, 3.986423, 1.530832], [-1.306179, 7.913346, 1.530832], [1.301898, 8.008545, 1.530832], [-1.420453, 11.85217, 1.530832], [2.990452, 4.045922, 0.0], [-0.106518, 7.853848, 0.0], [1.356015, 1.903963, 1.530832], [1.527919, 9.995806, 1.530832], [4.354899, 1.070979, 0.0], [-1.470965, 10.82879, 0.0], [-0.008432, 4.878905, 1.530832], [2.892366, 7.020864, 1.530832]]}, "structure_after_relaxing_A": {"symbols": ["O", "O", "O", "O", "O", "O", "O", "O", "O", "O", "O", "O", "In", "Ga", "Al", "Al", "Ga", "Ga", "Ga", "Ga"], "cell": [[5.809, 0.0, 0.0], [-2.925066, 11.899769, 0.0], [0.0, 0.0, 3.05456]], "positions": [[0.168385, 1.797324, 0.0], [2.676492, 1.885852, -0.0], [0.101921, 5.971237, 0.0], [2.877726, 6.171885, 0.0], [0.150433, 9.895926, 0.0], [2.669396, 9.965384, -0.0], [4.296772, -0.034279, 1.52728], [1.455451, 3.747541, 1.52728], [4.353559, 3.930125, 1.52728], [-1.253435, 7.993791, 1.52728], [1.32142, 8.135084, 1.52728], [-1.465268, 11.826203, 1.52728], [2.962208, 4.046652, -0.0], [-0.058073, 7.921743, 0.0], [1.294874, 1.770727, 1.52728], [1.508386, 10.041201, 1.52728], [4.322955, 0.992035, -0.0], [-1.496774, 10.805532, -0.0], [0.034747, 4.939457, 1.52728], [2.918167, 7.19427, 1.52728]]}}], "superlattice": {"thicknesses_A": {"β-Al₀.₅In₀.₂₅Ga₁.₂₅O₃": 10.7, "β-Al₁.₂₅Ga₀.₇₅O₃": 10.2}, "atoms_held": [2, 5, 9, 12, 16, 19, 22, 25, 29, 32, 36, 39, 44, 47, 50, 53, 58, 61, 64, 67, 71, 74, 78, 81, 85, 88, 93, 96, 100, 103, 107, 110, 113, 116, 121, 124, 127, 130, 135, 138], "structure_before_relaxing_A": {"symbols": ["O", "O", "O", "O", "O", "O", "O", "O", "O", "O", "O", "O", "O", "O", "O", "O", "O", "O", "O", "O", "O", "O", "O", "O", "O", "O", "O", "O", "O", "O", "O", "O", "O", "O", "O", "O", "O", "O", "O", "O", "O", "O", "In", "In", "In", "In", "Ga", "Ga", "Ga", "Al", "Al", "Al", "Al", "Al", "Al", "Al", "Ga", "Ga", "Ga", "Ga", "Ga", "Ga", "Ga", "Ga", "Ga", "Ga", "Ga", "Ga", "Ga", "Ga", "O", "O", "O", "O", "O", "O", "O", "O", "O", "O", "O", "O", "O", "O", "O", "O", "O", "O", "O", "O", "O", "O", "O", "O", "O", "O", "O", "O", "O", "O", "O", "O", "O", "O", "O", "O", "O", "O", "O", "O", "O", "O", "Al", "Al", "Al", "Al", "Al", "Al", "Al", "Al", "Al", "Al", "Al", "Al", "Al", "Al", "Al", "Al", "Al", "Ga", "Ga", "Ga", "Ga", "Ga", "Ga", "Ga", "Ga", "Ga", "Ga", "Ga"], "cell": [[5.809, 0.0, 0.0], [-2.925066, 11.899769, 0.0], [0.0, 0.0, 20.882736]], "positions": [[0.168385, 1.797324, 0.0], [0.168385, 1.797324, 3.05456], [0.168385, 1.797324, 6.10912], [0.168385, 1.797324, 9.16368], [2.676492, 1.885852, 3.05456], [2.676492, 1.885852, 6.10912], [2.676492, 1.885852, 9.16368], [0.101921, 5.971237, 0.0], [0.101921, 5.971237, 3.05456], [0.101921, 5.971237, 6.10912], [0.101921, 5.971237, 9.16368], [2.877726, 6.171885, 3.05456], [2.877726, 6.171885, 6.10912], [2.877726, 6.171885, 9.16368], [0.150433, 9.895926, 0.0], [0.150433, 9.895926, 3.05456], [0.150433, 9.895926, 6.10912], [0.150433, 9.895926, 9.16368], [2.669396, 9.965384, 3.05456], [2.669396, 9.965384, 6.10912], [2.669396, 9.965384, 9.16368], [1.371706, 11.86549, 1.52728], [1.371706, 11.86549, 4.58184], [1.371706, 11.86549, 7.6364], [1.455451, 3.747541, 1.52728], [1.455451, 3.747541, 4.58184], [1.455451, 3.747541, 7.6364], [1.455451, 3.747541, 10.69096], [4.353559, 3.930125, 1.52728], [4.353559, 3.930125, 4.58184], [4.353559, 3.930125, 7.6364], [-1.253435, 7.993791, 1.52728], [-1.253435, 7.993791, 4.58184], [-1.253435, 7.993791, 7.6364], [-1.253435, 7.993791, 10.69096], [1.32142, 8.135084, 1.52728], [1.32142, 8.135084, 4.58184], [1.32142, 8.135084, 7.6364], [-1.465268, 11.826203, 1.52728], [-1.465268, 11.826203, 4.58184], [-1.465268, 11.826203, 7.6364], [-1.465268, 11.826203, 10.69096], [2.962208, 4.046652, 0.0], [2.962208, 4.046652, 3.05456], [2.962208, 4.046652, 6.10912], [2.962208, 4.046652, 9.16368], [-0.058073, 7.921743, 3.05456], [-0.058073, 7.921743, 6.10912], [-0.058073, 7.921743, 9.16368], [1.294874, 1.770727, 1.52728], [1.294874, 1.770727, 4.58184], [1.294874, 1.770727, 7.6364], [1.508386, 10.041201, 1.52728], [1.508386, 10.041201, 4.58184], [1.508386, 10.041201, 7.6364], [1.508386, 10.041201, 10.69096], [4.322955, 0.992035, 0.0], [4.322955, 0.992035, 3.05456], [4.322955, 0.992035, 6.10912], [4.322955, 0.992035, 9.16368], [-1.496774, 10.805532, 3.05456], [-1.496774, 10.805532, 6.10912], [-1.496774, 10.805532, 9.16368], [0.034747, 4.939457, 1.52728], [0.034747, 4.939457, 4.58184], [0.034747, 4.939457, 7.6364], [2.918167, 7.19427, 1.52728], [2.918167, 7.19427, 4.58184], [2.918167, 7.19427, 7.6364], [2.918167, 7.19427, 10.69096], [0.163925, 1.878439, 12.146928], [0.163925, 1.878439, 15.058864], [0.163925, 1.878439, 17.9708], [2.797499, 2.056325, 12.146928], [2.797499, 2.056325, 15.058864], [2.797499, 2.056325, 17.9708], [2.797499, 2.056325, -0.0], [0.053176, 5.965688, 12.146928], [0.053176, 5.965688, 15.058864], [0.053176, 5.965688, 17.9708], [2.836162, 5.921722, 12.146928], [2.836162, 5.921722, 15.058864], [2.836162, 5.921722, 17.9708], [2.836162, 5.921722, -0.0], [0.130848, 9.830662, 12.146928], [0.130848, 9.830662, 15.058864], [0.130848, 9.830662, 17.9708], [2.664833, 9.999186, 12.146928], [2.664833, 9.999186, 15.058864], [2.664833, 9.999186, 17.9708], [2.664833, 9.999186, -0.0], [4.303023, 0.070143, 10.69096], [4.303023, 0.070143, 13.602896], [4.303023, 0.070143, 16.514832], [4.303023, 0.070143, 19.426768], [1.584389, 3.829642, 13.602896], [1.584389, 3.829642, 16.514832], [1.584389, 3.829642, 19.426768], [4.149592, 4.006646, 10.69096], [4.149592, 4.006646, 13.602896], [4.149592, 4.006646, 16.514832], [4.149592, 4.006646, 19.426768], [-1.25969, 7.895209, 13.602896], [-1.25969, 7.895209, 16.514832], [-1.25969, 7.895209, 19.426768], [1.298085, 8.052184, 10.69096], [1.298085, 8.052184, 13.602896], [1.298085, 8.052184, 16.514832], [1.298085, 8.052184, 19.426768], [1.521099, 0.006752, 13.602896], [1.521099, 0.006752, 16.514832], [1.521099, 0.006752, 19.426768], [2.960225, 4.025649, 12.146928], [2.960225, 4.025649, 15.058864], [2.960225, 4.025649, 17.9708], [-0.058758, 7.851049, 12.146928], [-0.058758, 7.851049, 15.058864], [-0.058758, 7.851049, 17.9708], [-0.058758, 7.851049, -0.0], [1.377301, 1.873881, 10.69096], [1.377301, 1.873881, 13.602896], [1.377301, 1.873881, 16.514832], [1.377301, 1.873881, 19.426768], [1.480697, 10.052212, 13.602896], [1.480697, 10.052212, 16.514832], [1.480697, 10.052212, 19.426768], [4.361417, 1.082642, 12.146928], [4.361417, 1.082642, 15.058864], [4.361417, 1.082642, 17.9708], [-1.487827, 10.809181, 12.146928], [-1.487827, 10.809181, 15.058864], [-1.487827, 10.809181, 17.9708], [-1.487827, 10.809181, -0.0], [-0.015688, 4.853231, 10.69096], [-0.015688, 4.853231, 13.602896], [-0.015688, 4.853231, 16.514832], [-0.015688, 4.853231, 19.426768], [2.904098, 7.037479, 13.602896], [2.904098, 7.037479, 16.514832], [2.904098, 7.037479, 19.426768]]}, "structure_after_relaxing_A": {"symbols": ["O", "O", "O", "O", "O", "O", "O", "O", "O", "O", "O", "O", "O", "O", "O", "O", "O", "O", "O", "O", "O", "O", "O", "O", "O", "O", "O", "O", "O", "O", "O", "O", "O", "O", "O", "O", "O", "O", "O", "O", "O", "O", "In", "In", "In", "In", "Ga", "Ga", "Ga", "Al", "Al", "Al", "Al", "Al", "Al", "Al", "Ga", "Ga", "Ga", "Ga", "Ga", "Ga", "Ga", "Ga", "Ga", "Ga", "Ga", "Ga", "Ga", "Ga", "O", "O", "O", "O", "O", "O", "O", "O", "O", "O", "O", "O", "O", "O", "O", "O", "O", "O", "O", "O", "O", "O", "O", "O", "O", "O", "O", "O", "O", "O", "O", "O", "O", "O", "O", "O", "O", "O", "O", "O", "O", "O", "Al", "Al", "Al", "Al", "Al", "Al", "Al", "Al", "Al", "Al", "Al", "Al", "Al", "Al", "Al", "Al", "Al", "Ga", "Ga", "Ga", "Ga", "Ga", "Ga", "Ga", "Ga", "Ga", "Ga", "Ga"], "cell": [[5.809, 0.0, 0.0], [-2.925066, 11.899769, 0.0], [0.0, 0.0, 20.882736]], "positions": [[0.168629, 1.854254, 0.045407], [0.163997, 1.807591, 3.069802], [0.168385, 1.797324, 6.10912], [0.168267, 1.848226, 9.154893], [2.674923, 1.896678, 3.069947], [2.676492, 1.885852, 6.10912], [2.68459, 1.906847, 9.149897], [0.07434, 5.996742, 0.028091], [0.106687, 5.978802, 3.066914], [0.101921, 5.971237, 6.10912], [0.069584, 5.924817, 9.169975], [2.889716, 6.184981, 3.059813], [2.877726, 6.171885, 6.10912], [2.862912, 6.163164, 9.12285], [0.133821, 9.845071, 0.027926], [0.148938, 9.892054, 3.058386], [0.150433, 9.895926, 6.10912], [0.144975, 9.885312, 9.171374], [2.670613, 9.946128, 3.060755], [2.669396, 9.965384, 6.10912], [2.662766, 9.978639, 9.149576], [1.364, 11.862523, 1.548162], [1.371706, 11.86549, 4.58184], [1.369296, 11.867356, 7.640906], [1.467685, 3.766731, 1.536115], [1.455451, 3.747541, 4.58184], [1.47014, 3.752789, 7.648216], [1.527569, 3.788389, 10.797191], [4.37121, 3.928513, 1.527344], [4.353559, 3.930125, 4.58184], [4.348086, 3.920586, 7.652924], [-1.221632, 7.986491, 1.486891], [-1.253435, 7.993791, 4.58184], [-1.25179, 7.997413, 7.642783], [-1.262519, 7.939537, 10.72127], [1.300231, 8.123198, 1.50101], [1.32142, 8.135084, 4.58184], [1.313832, 8.133936, 7.639101], [-1.466502, 11.840914, 1.561717], [-1.465268, 11.826203, 4.58184], [-1.466105, 11.839676, 7.625631], [-1.43817, 11.863781, 10.636379], [2.987979, 4.063365, -0.010006], [2.96997, 4.062626, 3.050484], [2.962208, 4.046652, 6.10912], [2.983712, 4.059754, 9.210855], [-0.062898, 7.917534, 3.04737], [-0.058073, 7.921743, 6.10912], [-0.071818, 7.886489, 9.18247], [1.305109, 1.795381, 1.55943], [1.294874, 1.770727, 4.58184], [1.304339, 1.791625, 7.627755], [1.492162, 10.031485, 1.550758], [1.508386, 10.041201, 4.58184], [1.502277, 10.037313, 7.629957], [1.49074, 10.043137, 10.651693], [4.336998, 1.009449, 0.039893], [4.319666, 1.004308, 3.065036], [4.322955, 0.992035, 6.10912], [4.334114, 1.002962, 9.161261], [-1.501223, 10.799698, 3.068697], [-1.496774, 10.805532, 6.10912], [-1.497062, 10.808559, 9.136991], [0.046357, 4.953835, 1.538916], [0.034747, 4.939457, 4.58184], [0.036371, 4.9246, 7.627813], [2.928925, 7.228764, 1.549685], [2.918167, 7.19427, 4.58184], [2.915967, 7.204094, 7.623229], [2.905519, 7.111796, 10.685847], [0.163029, 1.825017, 12.133124], [0.163925, 1.878439, 15.058864], [0.164187, 1.83386, 17.970023], [2.795076, 2.03133, 12.14408], [2.797499, 2.056325, 15.058864], [2.793373, 2.038567, 17.976237], [2.685506, 1.912275, 0.056512], [0.073242, 6.004696, 12.148026], [0.053176, 5.965688, 15.058864], [0.079113, 6.009713, 17.946142], [2.836787, 5.933537, 12.109163], [2.836162, 5.921722, 15.058864], [2.844451, 5.949382, 18.00423], [2.859081, 6.155774, 0.07946], [0.129326, 9.832449, 12.150698], [0.130848, 9.830662, 15.058864], [0.130388, 9.831877, 17.958194], [2.665024, 9.983986, 12.132048], [2.664833, 9.999186, 15.058864], [2.670978, 9.971788, 17.973649], [2.661175, 9.979828, 0.050633], [4.294465, 0.011152, 10.716128], [4.302791, 0.064706, 13.607816], [4.303023, 0.070143, 16.514832], [4.293635, 0.007575, 19.379397], [1.582381, 3.828508, 13.608871], [1.584389, 3.829642, 16.514832], [1.526728, 3.804625, 19.30206], [4.249262, 3.972343, 10.864361], [4.151109, 4.016634, 13.630533], [4.149592, 4.006646, 16.514832], [4.266189, 3.98353, 19.241154], [-1.263217, 7.893208, 13.608263], [-1.25969, 7.895209, 16.514832], [-1.228239, 7.933431, 19.430367], [1.307741, 8.093022, 10.703759], [1.300629, 8.053948, 13.606034], [1.298085, 8.052184, 16.514832], [1.295925, 8.086412, 19.436292], [1.519402, -0.008982, 13.588362], [1.521099, 0.006752, 16.514832], [1.490316, -0.033715, 19.458447], [2.955055, 4.007509, 12.199115], [2.960225, 4.025649, 15.058864], [2.95566, 4.02252, 17.92296], [-0.052712, 7.882985, 12.162901], [-0.058758, 7.851049, 15.058864], [-0.052361, 7.879866, 17.957729], [-0.042697, 7.905906, 0.015257], [1.334739, 1.816877, 10.65669], [1.372541, 1.851464, 13.59164], [1.377301, 1.873881, 16.514832], [1.340246, 1.823017, 19.434356], [1.483623, 10.055828, 13.597808], [1.480697, 10.052212, 16.514832], [1.486198, 10.039938, 19.443515], [4.353067, 1.061753, 12.142269], [4.361417, 1.082642, 15.058864], [4.353939, 1.074474, 17.967454], [-1.491232, 10.797449, 12.120522], [-1.487827, 10.809181, 15.058864], [-1.491179, 10.803739, 17.976129], [-1.492165, 10.794915, 0.061055], [0.01218, 4.887816, 10.701017], [-0.016277, 4.868022, 13.59328], [-0.015688, 4.853231, 16.514832], [0.019832, 4.918591, 19.405073], [2.90284, 7.032109, 13.592451], [2.904098, 7.037479, 16.514832], [2.922071, 7.134202, 19.421166]]}}, "run_times": ["r²SCAN relaxation of a strained layer in the DFT code, 2 runs (20 atoms): 55 to 96 s each on 16 vCPUs (AMD EPYC, Intel Xeon).", "r²SCAN bands and permittivity of a strained layer in the DFT code, 2 runs (20 atoms): 262 to 376 s each on 16 vCPUs (AMD EPYC).", "r²SCAN, HSE06, dielectric-dependent hybrid and spin–orbit levels of a strained layer in the DFT code, 2 runs (20 atoms): 74 to 109 s each on 16 vCPUs (AMD EPYC).", "r²SCAN relaxation of the superlattice (140 atoms): 167 s on 16 vCPUs (AMD EPYC)."]}